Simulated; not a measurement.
{"formula": "MnC4N6", "space_group": "Pnnm", "property": "altermagnetism and spin splitting", "method": {"name": "r²SCAN", "program": "dft", "known_error": "Its classing of a given order agreed with a second analysis for all 137 antiferromagnets in our tests, and r²SCAN overstated the largest splitting by 40% in the one metal that we set against photoemission (Yang et al., arXiv:2405.12575)."}, "notes": ["In the calculated order, spins are opposed in all of the Mn–Mn pairs at 6.09 Å and in none at 6.20 Å. The real crystal's pattern can be another.", "The remaining notes are on the crystal's structure and ground state.", "r²SCAN can choose the wrong magnetic order, or give one to a crystal that really has none."], "caution": "The crystal's structure or ground state is in some doubt; see the notes after the results.", "structure": {"cell": {"a": 6.195, "b": 7.284, "c": 7.545}, "sites": [["Mn", "2a", 0, 0, 0], ["C", "8h", 0.2459, 0.3488, 0.1503], ["N", "4g", 0.1812, 0.2807, 0], ["N", "8h", 0.2072, 0.899, 0.2084]], "relaxed_in": "r²SCAN", "starting_structure": "a measured one from the Crystallography Open Database"}, "values": {"is_altermagnet": true, "largest_spin_moment_within_a_sphere_μB": 4.17, "wave_type": "d", "mean_splitting_in_the_top_1_eV_of_filled_states_eV": 0.014, "mean_splitting_in_the_bottom_1_eV_of_empty_states_eV": 0.021, "largest_splitting_in_those_filled_states_eV": 0.077, "is_clearly_below_other_sorts_of_order": true, "best_other_order_less_best_altermagnet_meV_per_magnetic_atom": 4.6}, "measured": ["Measured: ordered moment 4.61 μB (for Mn, neutron powder diffraction)."], "ground_state": {"method": "r²SCAN", "program": "dft", "energy_above_hull_meV_per_atom": 301, "magnetic_order": "antiferromagnetic"}, "notes_on_the_results": {"notes": ["It is an altermagnet, of d-wave type. No translation or inversion takes one spin's atoms to the other's, but a twofold screw rotation does. So the two spins' bands are split, with a sign that changes across two surfaces through Γ. Of the orders that were searched, the best that isn't an altermagnet lies 4.6 meV per Mn higher. That compares the best order of each sort on the structure and k-points of the search's rougher runs, and so leaves out what each gains by relaxing. An order that alternates from cell to cell is no altermagnet. For each of the 7 distinct ways to double the cell, the one that is most like this order was also run, with no atom moved from this order's own relaxed structure. The lowest of those, which alternates across the (101) planes, lies 4.6 meV per Mn higher. The energy that is given for the best other order counts the lowest of the doubled cells too.", "The splittings leave out spin–orbit coupling, and are between each band and the same band of the other spin at its k-point. A mean splitting is over a mesh of 251 k-points that is skewed to keep off the planes where symmetry allows no splitting. The largest splitting found in the top 1 eV of the filled states is 0.077 eV, between −0.57 and −0.49 eV from the valence top, at a point near k = (0.2, 0.25, 0). Bands are paired in order of energy, which understates a splitting where they cross. Here k is in the reciprocal axes of the conventional cell.", "The remaining notes are on the crystal's structure and ground state.", "Without a U, the gap in r²SCAN of a compound with moments on an open d shell can be several times too narrow."]}, "run_times": {"this_property": ["r²SCAN single point with band energies (22 atoms, 120 k-points, bands at 125 k-points, spin-polarised): 23 s on 16 vCPUs (AMD EPYC).", "r²SCAN single point, 8 runs (spin-polarised): from 9 s (22 atoms, 64 k-points) to 18 s (44 atoms, 32 k-points) on 16 vCPUs (AMD EPYC), summing to 1.9 min.", "Together these used 37 vCPU-minutes."]}}